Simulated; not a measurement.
{"formula": "La2InF2", "space_group": "I4/mmm", "property": "Bader charges", "method": {"name": "r²SCAN, with Bader's analysis of the density", "program": "our DFT code", "known_error": "In our tests on over 100 crystals, our DFT code's and VASP's mean charges of an element differed by 0.01 e in the median, and by about 0.3 e at most, in perchlorates, where our DFT code's match a calculation with all the electrons."}, "notes": ["A Bader charge is not an oxidation state: in a salt it's usually smaller, and in an alloy it also counts how the atoms share the space.", "Our own script averages the atoms' charges, and gives any maximum of the density on a bond between two like atoms of a non-metal or metalloid to those atoms.", "Electrons between the atoms, as in an electride, count as an atom's unless the density has a maximum there."], "values": {"mean_charges_e": {"La": 1.69, "In": -1.68, "F": -0.85}, "mean_basin_volumes_Å3": {"La": 23.0, "In": 41.3, "F": 12.9}}, "structure": {"cell": {"a": 3.966, "c": 14.385}, "sites": [["La", "4e", 0, 0, 0.3614], ["In", "2a", 0, 0, 0], ["F", "4d", 0, 0.5, 0.25]], "relaxed_in": "r²SCAN", "starting_structure": "a calculated one from the Alexandria database"}, "ground_state": {"method": "r²SCAN", "program": "our DFT code", "energy_above_hull_meV_per_atom": 28, "magnetic_order": "none"}, "run_times": {"this_property": ["Our DFT code, r²SCAN single point with Bader charges (5 atoms, 800 k-points): 9 s on 4 vCPUs (AMD EPYC)."]}}